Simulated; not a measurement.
{"formula": "Ni2TiSn", "space_group": "P6_3/mmc", "property": "Bader charges", "method": {"name": "r²SCAN, with Bader's analysis of the density", "program": "our DFT code", "known_error": "In our tests on over 100 crystals, our DFT code's and VASP's mean charges of an element differed by 0.01 e in the median, and by about 0.3 e at most, in perchlorates, where our DFT code's match a calculation with all the electrons."}, "notes": ["A Bader charge is not an oxidation state: in a salt it's usually smaller, and in an alloy it also counts how the atoms share the space.", "Our own script averages the atoms' charges, and gives any maximum of the density on a bond between two like atoms of a non-metal or metalloid to those atoms.", "Electrons between the atoms, as in an electride, count as an atom's unless the density has a maximum there.", "The values leave out spin–orbit coupling."], "caution": "The crystal's structure or ground state is in some doubt; see the notes after the results.", "values": {"mean_charges_e": {"Ni": -0.76, "Ti": 1.44, "Sn": 0.08}, "mean_basin_volumes_Å3": {"Ni": 14.4, "Ti": 10.6, "Sn": 18.8}}, "structure": {"cell": {"a": 4.185, "c": 7.67}, "sites": [["Ni", "4f", "1/3", "2/3", 0.5894], ["Ti", "2c", "1/3", "2/3", 0.25], ["Sn", "2a", 0, 0, 0]], "relaxed_in": "r²SCAN", "starting_structure": "a calculated one from the Alexandria database"}, "ground_state": {"method": "r²SCAN", "program": "our DFT code", "energy_above_hull_meV_per_atom": 96, "magnetic_order": "none"}, "notes_on_the_results": {"notes": ["The remaining notes are on the crystal's structure and ground state.", "Another structure of this formula, a measured one (COD 1538588) in space group Fm-3m, lies 40 meV per atom below the crystal."]}, "run_times": {"this_property": ["Our DFT code, r²SCAN single point with Bader charges (8 atoms, 1,008 k-points): 34 s on 4 vCPUs (Intel Xeon)."]}}